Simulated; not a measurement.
{"formula": "Cs2RhO3", "space_group": "Cmcm", "property": "magnetic ground state among collinear orders", "method": {"name": "r²SCAN+rVV10", "program": "dft", "known_error": "On insulators without a U in our tests, it told rightly whether a magnet has a net moment or is an antiferromagnet in 124 of 135, missed measured ordered moments by 0.4 μB on average, and gave an order to 9 of 22 that really have none. Its competing phases and elements may have used any of our builds. Put on one zero, their energies agreed within 0.13 meV per atom in nine of ten, but about one magnetic run in fifty ended in another state."}, "notes": ["The moments are spins alone, and a site's is that within a sphere whose radius is about 0.4 of its atom's shortest bond. That holds only a third to three quarters of a 4d or 5d ion's spin.", "A label such as O1 counts that element's sites, in the structure's order.", "Without a U, the gap in r²SCAN+rVV10 of a compound with moments on an open d shell can be several times too narrow."], "caution": "Some of these results are doubtful; see the notes after them.", "structure": {"cell": {"a": 6.651, "b": 11.852, "c": 8.138}, "sites": [["Cs", "4a", 0, 0, 0], ["Cs", "4c", 0, 0.3266, 0.25], ["Rh", "4c", 0, 0.6674, 0.25], ["O", "4c", 0, 0.8198, 0.25], ["O", "8g", 0.2402, 0.6052, 0.25]], "relaxed_in": "r²SCAN+rVV10", "starting_structure": "a calculated one from the Alexandria database"}, "values": {"magnetic_order": "antiferromagnetic", "kind_of_order_is_decided_in_this_method": false, "net_moment_μB_per_formula_unit": 0.0, "site_moments_μB": {"Rh": [0.42, -0.42], "O1": [0.04, -0.04], "O2": [0.2, -0.2]}, "list_of_orders_from_another_structure_or_filling": [{"order": "spins opposed in 2/3 of the Rh–Rh pairs at 5.64 Å and 2/3 at 6.71 Å", "energy_meV_per_magnetic_atom": -18.4}, {"order": "spins opposed in half of the Rh–Rh pairs at 5.64 Å and 2/3 at 6.71 Å", "energy_meV_per_magnetic_atom": -17.6}, {"order": "spins opposed in 1/3 of the Rh–Rh pairs at 5.64 Å and 2/3 at 6.71 Å", "energy_meV_per_magnetic_atom": -17.0}, {"order": "parallel spins", "energy_meV_per_magnetic_atom": 0}, {"order": "the ground state's order (spins opposed in all of the Rh–Rh pairs at 5.64 Å and none at 6.71 Å)", "energy_meV_per_magnetic_atom": 41}]}, "ground_state": {"method": "r²SCAN+rVV10", "program": "dft", "energy_above_hull_meV_per_atom": 120}, "notes_on_the_results": {"notes": ["The lowest orders lie so close that the rougher and the final runs rank them differently, so the kind of order isn't decided.", "By their coarse meshes of k-points, the list's energies can be several meV off.", "The runs in the list of orders had another structure, spin state or filling of the orbitals than the ground state, so their energies don't measure the coupling of its spins.", "The crystal's relaxation began in space group P6_3/mmc with 12 atoms in the primitive cell, and didn't keep that symmetry.", "Learned potentials relaxed some other structures of this formula and put them higher, and DFT didn't calculate them, so one may still be lower.", "Spins are opposed in all of the Rh–Rh pairs at 5.61 Å and in all at 5.68 Å. The spins form alternating (001) layers, 4.1 Å apart.", "This is the lowest state found from nine collinear starts. The list's distances and energies, per Rh, are from rougher runs with fewer k-points, on the structure to which parallel spins first relaxed. With the two compared states relaxed and with the full k-points, this state lies 1.0 meV per Rh below parallel spins. The order that is lowest in the list ends 1.0 meV per Rh above this one. The list leaves out further states, from +11.8 up. In the list, the states at −18.4, 0 and +41 are metals.", "This order ends lower than in the list, after a relaxation that strains the crystal by up to 2.0% and shifts atoms by up to 0.19 Å.", "Parallel spins gain 120 meV per Rh on leaving the crystal's symmetry, under which the electrons share a degenerate level's orbitals equally. That comes from filling some of those orbitals rather than others, together with the distortion, and mostly from the filling if the atoms hardly move. The comparison of the orders allows for it.", "The ground state leaves out spin–orbit coupling, which is strong on Rh, and can change or remove the moments, and with them the order and any gap."]}}